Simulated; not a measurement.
{"subject": "2H-WSe₂ with O on 2.08% of the Se sites (6.7×10²⁰ cm⁻³)", "series": ["Dopants on 2.08% of the Se sites of 2H-WSe₂ (6.7×10²⁰ cm⁻³)", "O on Se in 2H-WSe₂"], "host": {"name": "2H-WSe₂", "space_group": "P6_3/mmc", "conventional_vectors_ang": {"a": [3.3, 0.0, 0.0], "b": [-1.65, 2.858, 0.0], "c": [0.0, 0.0, 13.151]}, "about": "Its lattice was relaxed beforehand in our DFT code, with r²SCAN+rVV10. It's the bulk layered crystal, and not a monolayer. Where the cell has several layers, only one holds a dopant.", "conduction_edge_at": "0.54 of the way from Γ to K", "valence_edge_at": "Γ"}, "cell": {"about": "One neutral dopant in a periodic cell with the undoped lattice, so the dopants form an ordered array, all of them substitutional, with no pairs, clusters or compensating defects. It doesn't show whether so much can be dissolved, or how much of it would be active in a real sample. In particular, one neutral dopant can't form a negative DX centre by taking another's electron.", "formula": "W24Se47O", "nearest_dopants_apart_ang": 11.4, "vectors_ang": [[-9.9, -5.716, 0.0], [-9.9, 5.716, 0.0], [0.0, 0.0, -13.151]]}, "structure": {"method": "r²SCAN+rVV10 in VASP 6.6.1 (our patched build), on a k-mesh of 3×3×3, through Γ, with our own optimiser. PBEsol first relaxed 6 starts with no symmetry in a cell of 72 atoms: the dopant on its site, with its neighbours moved out or in, with a bond broken in either of two ways, and shaken. r²SCAN+rVV10 then relaxed the lowest few there, each with the symmetry that it nearly had, and the best once more with no symmetry and a bond stretched. A form with less symmetry is taken only if it's lower by about 0.03 eV. In r²SCAN+rVV10, a dopant whose valence differs from the replaced atom's began with a moment, and unless one is given lost it, or was lower without it. A hybrid's own relaxation, which wasn't run, might trap a carrier that this leaves free.", "site": "Se site, beside 3 W", "point_group": "3m", "keeps_the_site's_symmetry": true, "dopant's_move_ang": 0.67, "bonds_ang": ["W 2.078", "W 2.078", "W 2.078"], "the_replaced_atom's_bonds_ang": ["W 2.533", "W 2.533", "W 2.533"], "atoms_near_the_dopant_ang": ["O 0.000 0.000 0.000", "W -1.553 -0.897 1.049", "W 0.000 1.794 1.049", "W 1.553 -0.897 1.049", "Se 0.000 0.000 2.846", "Se -3.224 -0.009 -0.661", "Se 1.619 -2.787 -0.661", "Se -1.620 -2.787 -0.661", "Se 1.604 2.796 -0.661", "Se -1.604 2.796 -0.661", "Se 3.223 -0.009 -0.661", "W 0.000 -3.796 0.997", "W 3.287 1.898 0.997", "W -3.287 1.898 0.997"]}, "lattice_strain": {"method": "r²SCAN+rVV10 in VASP 6.6.1 (our patched build): the doped cell's stress, less the undoped cell's and corrected for the plane waves' cutoff and the forces left on its atoms, over the host's stiffness. This is the strain that would free the cell, to first order, averaged over the dopant's orientations. It includes the free carriers' own effect. The bands below are at the undoped lattice, and the gap's further change is the undoped host's under this strain, in r²SCAN+rVV10.", "known_error": "Against measured lattices, for 17 dopants in Si, Ge, diamond, GaAs, GaSb and two oxides, the median error in the strain over the dopants' density was 0.25 Å³, or 9%, with every sign right, which passed our check. In those oxides, Nb's in SrTiO₃ was 1% too large, and Sn's in In₂O₃ 37% too small. It has no layered host.", "mean_linear_strain_percent": -0.189, "by_axis_percent": {"across c": -0.373, "along c": 0.179}, "linear_strain_over_the_dopants'_density_ang3": -2.81, "gap's_further_change_eV": 0.012}, "bands": {"method": "Each method is a self-consistent run in VASP 6.6.1 (our patched build) on the structure above, with a Gaussian smearing of 0.08 eV and no spin–orbit coupling. Our own script unfolds its orbitals by projecting them on the host's Bloch states. A doped cell's band edge is where most of the weight of the host's edge state has gone, so the dopant's own states may lie in the gap beyond it. Where the dopant splits degenerate states, an edge or valley is the mean of those that fold onto one k-point of the cell. Changes are from the same cell with no dopant, and an edge's own shift is against the mean potential at the cores of the host's atoms beyond the dopant's neighbours. A share on an atom is that of the weight within all the atoms' spheres. Carriers count as free where over half of their orbital (or 35%, if that gives a whole number of them) lies on the host's few states nearest the edge, or nearly all on its nearest dozen, and the edge itself holds some. Two filled orbitals that share one such state evenly count as one. The plane waves reach 430 eV, with the PAW files O_GW, Se_GW and W_sv. The array folds host states near the conduction edge onto each other, and the dopant's self-consistent potential mixes them. The scattering potential is the root-mean-square matrix element between those that first become nearly level, about 0.01 eV from the edge and 0.64 Å⁻¹ apart, times the cell's volume. Where a second band is nearly level at the same wavevector, the mean includes the element with it too, which may be zero by symmetry. In the Born approximation the rate of scattering between them goes as its square. It isn't a mobility, and says nothing of scattering between other states. It's left out where the dopant mixes them strongly with further levels.", "known_error": "For 11 isovalent dopants in tetrahedral hosts and In₂O₃, HSE06's change of gap, with the lattice free, always had the measured sign, and a median error of 0.02 eV, or 18% (15 to 34% in the meta-GGAs). It missed our check on the differences between one host's dopants. In our tests on F in ZnO and Al in Si, a cutoff of 620 eV with finer grids moved the meta-GGAs' change of gap, Fermi level and mass by at most 1%. For Al in 54 atoms of Si, a finer k-mesh moved HSE06's by 3%, 1% and under 1%. The array's shape matters. For 147 dopants in two shapes of cell, scaled to one concentration, r²SCAN's change of gap differed by a median of 0.012 eV (28% of it), and for one in ten by over 0.04 eV, or more than its own size.", "HSE06, a screened hybrid": {"k_mesh": "2×2×2, shifted off Γ", "spin": "It was run without spin.", "outcome": "It gives no free carriers.", "undoped_gap_eV": 1.497, "gap_change_eV": 0.005, "conduction_edge": {"shift_eV": 0.044, "weight_kept_percent": 96, "on_the_dopant_percent": 0.2, "split_between": [{"shift_eV": 0.024, "weight_percent": 72}, {"shift_eV": 0.076, "weight_percent": 12}, {"shift_eV": 0.15, "weight_percent": 13}]}, "valence_edge": {"shift_eV": 0.039, "weight_kept_percent": 97, "on_the_dopant_percent": 1.2}, "gap_between_the_cell's_filled_and_empty_bands_at_the_k_points_run_eV": 1.481, "next_valleys": [{"band": "conduction", "at": "0.25 of the way from K to H", "from_the_edge_when_undoped_eV": 0.257, "change_eV": -0.08}, {"band": "valence", "at": "K", "from_the_edge_when_undoped_eV": 0.19, "change_eV": 0.067}], "conduction_band_at_the_level_that_one_electron_for_each_dopant_would_reach": {"slope_over_the_undoped_band's": 0.96, "with_only_the_seven_nearest_put_down_to_the_array": 0.96, "with_the_array's_own_slowing": 0.96, "weight_kept_percent": 92, "on_the_dopant_percent": 0.2, "on_the_replaced_atom_when_undoped_percent": 0.5}, "scattering_potential_for_electrons_eV_ang3": 27.0}, "r²SCAN, a meta-GGA": {"k_mesh": "5×5×5, through Γ", "spin": "It was run without spin.", "outcome": "It gives no free carriers.", "undoped_gap_eV": 1.136, "gap_change_eV": 0.0, "conduction_edge": {"shift_eV": 0.04, "weight_kept_percent": 96, "on_the_dopant_percent": 0.3, "split_between": [{"shift_eV": 0.021, "weight_percent": 71}, {"shift_eV": 0.069, "weight_percent": 13}, {"shift_eV": 0.13, "weight_percent": 11}]}, "valence_edge": {"shift_eV": 0.041, "weight_kept_percent": 96, "on_the_dopant_percent": 1.3}, "gap_between_the_cell's_filled_and_empty_bands_at_the_k_points_run_eV": 1.115, "next_valleys": [{"band": "conduction", "at": "0.25 of the way from K to H", "from_the_edge_when_undoped_eV": 0.255, "change_eV": -0.076}, {"band": "valence", "at": "K", "from_the_edge_when_undoped_eV": 0.224, "change_eV": 0.066}], "conduction_band_at_the_level_that_one_electron_for_each_dopant_would_reach": {"slope_over_the_undoped_band's": 0.96, "with_only_the_seven_nearest_put_down_to_the_array": 0.96, "with_the_array's_own_slowing": 0.95, "weight_kept_percent": 91, "on_the_dopant_percent": 0.2, "on_the_replaced_atom_when_undoped_percent": 0.5}, "scattering_potential_for_electrons_eV_ang3": 25.0}, "TASK, a meta-GGA made for band gaps": {"k_mesh": "5×5×5, through Γ", "spin": "It was run without spin.", "outcome": "It gives no free carriers.", "undoped_gap_eV": 1.395, "conduction_edge": {"note": "It isn't well defined, since the dopant spreads its weight over levels that lie well apart.", "split_between": [{"shift_eV": -0.011, "weight_percent": 26}, {"shift_eV": 0.061, "weight_percent": 70}]}, "valence_edge": {"shift_eV": 0.043, "weight_kept_percent": 97, "on_the_dopant_percent": 1.3}, "gap_between_the_cell's_filled_and_empty_bands_at_the_k_points_run_eV": 1.319, "next_valleys": [{"band": "conduction", "at": "0.25 of the way from K to H", "from_the_edge_when_undoped_eV": 0.097, "change_eV": null}, {"band": "valence", "at": "K", "from_the_edge_when_undoped_eV": 0.222, "change_eV": 0.07}], "conduction_band_at_the_level_that_one_electron_for_each_dopant_would_reach": {"slope_over_the_undoped_band's": 0.97, "with_only_the_seven_nearest_put_down_to_the_array": 0.98, "with_the_array's_own_slowing": 0.96, "weight_kept_percent": 89, "on_the_dopant_percent": 0.2, "on_the_replaced_atom_when_undoped_percent": 0.5}}, "LAK, a meta-GGA made for gaps and bonding": {"k_mesh": "5×5×5, through Γ", "spin": "It was run without spin.", "outcome": "It gives no free carriers.", "undoped_gap_eV": 1.201, "gap_change_eV": -0.001, "conduction_edge": {"shift_eV": 0.038, "weight_kept_percent": 96, "on_the_dopant_percent": 0.3, "split_between": [{"shift_eV": 0.028, "weight_percent": 86}, {"shift_eV": 0.125, "weight_percent": 10}]}, "valence_edge": {"shift_eV": 0.039, "weight_kept_percent": 97, "on_the_dopant_percent": 1.2}, "gap_between_the_cell's_filled_and_empty_bands_at_the_k_points_run_eV": 1.184, "next_valleys": [{"band": "conduction", "at": "0.25 of the way from K to H", "from_the_edge_when_undoped_eV": 0.263, "change_eV": -0.076}, {"band": "valence", "at": "K", "from_the_edge_when_undoped_eV": 0.222, "change_eV": 0.065}], "conduction_band_at_the_level_that_one_electron_for_each_dopant_would_reach": {"slope_over_the_undoped_band's": 0.96, "with_only_the_seven_nearest_put_down_to_the_array": 0.96, "with_the_array's_own_slowing": 0.95, "weight_kept_percent": 92, "on_the_dopant_percent": 0.2, "on_the_replaced_atom_when_undoped_percent": 0.5}, "scattering_potential_for_electrons_eV_ang3": 22.0}, "agreement": "The methods agree on the number of free carriers. At the undoped lattice the gap changes by no more than 0.01 eV in HSE06, r²SCAN and LAK."}, "run_times": ["PBEsol relaxation of a doped cell in VASP, 6 runs (72 atoms): 199 to 878 s each on 16 vCPUs (AMD EPYC, Intel Xeon).", "r²SCAN+rVV10 relaxation of a doped cell in VASP, 2 runs (72 atoms): 1,522 to 2,468 s each on 32 vCPUs (AMD EPYC, Intel Xeon).", "r²SCAN+rVV10 stress of the doped cell in VASP (72 atoms): 3,123 s on 32 vCPUs (AMD EPYC).", "r²SCAN+rVV10 stress of the undoped cell in VASP (72 atoms): 1,679 s on 32 vCPUs (AMD EPYC).", "r²SCAN bands of the doped cell in VASP (72 atoms): 1,601 s on 32 vCPUs (AMD EPYC).", "r²SCAN bands of the undoped cell in VASP (72 atoms): 1,600 s on 32 vCPUs (AMD EPYC).", "TASK bands of the doped cell in VASP (72 atoms): 1,714 s on 32 vCPUs (Intel Xeon).", "TASK bands of the undoped cell in VASP (72 atoms): 1,149 s on 32 vCPUs (AMD EPYC).", "LAK bands of the doped cell in VASP (72 atoms): 1,575 s on 32 vCPUs (Intel Xeon).", "LAK bands of the undoped cell in VASP (72 atoms): 1,258 s on 32 vCPUs (AMD EPYC).", "HSE06 bands of the doped cell in VASP (72 atoms): 8,457 s on 32 vCPUs (AMD EPYC).", "HSE06 bands of the undoped cell in VASP (72 atoms): 11,205 s on 32 vCPUs (AMD EPYC)."]}